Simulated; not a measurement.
{"formula": "InAl7N8", "space_group": "Cm", "property": "a dopant's or impurity's charge states, levels and formation energy", "of": {"defect": "Hf on In's site"}, "series": ["Guests on In's site in InAl7N8 (Cm)", "Hf on In's site in different crystals"], "results": {"r²SCAN": {"method": {"name": "r²SCAN supercell at one k-point, searched from several starting structures in PBEsol, corrected for its size, and set against HSE06's band edges, with the energies of the states that are stable or nearly so from a larger supercell of 128 atoms", "program": "VASP 6.6.1 for the supercells and the alignment of the band edges, and our DFT code for the host's permittivities, gap in HSE06 and competing phases, with our own scripts for the search, the relaxations and the size correction", "known_error": "As it's run here, against 33 measured levels of 4d and 5d metals on a site (21 in Si or Ge), this method was 0.18 eV off on average, or 14% of the gap (35% at worst), and mostly too high, where guessing mid-gap is 26% off. Any that it didn't find in the gap (5) count as at its edge. That passed our mark. As it's run here, 16 levels of single donors were 0.12 eV from measured ones on average, or 39% of their mean depth. It gave no value for 4 more, which may be the harder ones. The tests of the method as it's run here weren't blind: the calculation, and our rules for which values count, were refined after results on those cases had been seen, though nothing was fitted to them. With earlier builds and no larger supercell, a blind test missed our pass mark on 20 donors, whose depths were 0.15 eV from measured ones on average (75% of the mean depth). Formation energies were checked only for 8 interstitial 3d metals in Si, and were 0.43 eV (16%) from measured ones on average, and mostly too low.", "formation_energies": "They are VASP's, all raised by 0.16 eV, which is our DFT code's difference from it on single points at a charge of +1, each with its own elements. That is because VASP's PAW files here are lighter."}, "values": {"host_band_gap_in_HSE06_eV": 4.53, "stable_charges": [1, 0], "further_charges_may_be_stable": true, "transition_levels": [{"charges": "+1/0", "above_valence_band_eV": null, "below_conduction_band_eV": null}], "formation_energy_with_fermi_level_at_valence_band_top_eV": {"+1": -1.73, "0": null, "-1": 8.15}, "formation_energy_with_fermi_level_in_mid_gap_eV": 0.53, "growth_for_these_energies": {"chemical_potentials_from_elements_at_0_K_eV": {"Hf": -4.1, "In": 0.0}, "in_equilibrium_with": ["the phases into which the crystal would decompose, in its place", "elemental In", "solid InN from the Materials Project", "solid Hf₃N₄ from the Materials Project"]}, "unpaired_electrons": {"+1": 0, "0": 1}}, "bader_charges": {"method": "Bader's partition of r²SCAN's density in our DFT code, on VASP's structures and spins, in units of e. They are usually much smaller than formal charges.", "by_the_cell's_charge": {"+1": {"guest": 2.33, "atom_that_it_replaces": 1.54, "nearest_neighbours": [{"element": "N", "count": 4, "mean_charge": -2.27, "in_the_perfect_crystal": -2.27}]}}}, "second_code": {"method": "Our DFT code repeated the stable states in r²SCAN as single points on VASP's structures and spins, with its own PAW files and its own energies of the elements. It then searched each for a lower electronic state, with the spin free and the atoms held. The structures, the band edges, any change in a larger supercell and any hydrogen-like estimate are taken from the first calculation, so those aren't checked. For a localised carrier only the closed shell at its structure was repeated, since its energy is taken from that.", "formation_energy_from_the_elements_in_mid_gap": {"VASP_eV": -3.73, "dft_eV": -3.57, "difference_as_percent": 4.3}, "search_by_charge": {"+1": "It found no state more than 0.05 eV lower."}}}, "HSE06": {"method": {"name": "HSE06 supercell at one k-point, with the atoms relaxed from where r²SCAN left them after a search in PBEsol, and corrected for its size, with r²SCAN's changes of energy in a larger supercell of 128 atoms", "program": "Our DFT code, after the semilocal runs in VASP 6.6.1, with our own scripts for the search, the relaxations and the size correction", "known_error": "As it's run here, against 33 measured levels of 4d and 5d metals on a site (21 in Si or Ge), this method was 0.12 eV off on average, or 10% of the gap (32% at worst), and mostly too high, where guessing mid-gap is 26% off. Any that it didn't find in the gap (6) count as at its edge. That passed our mark. As it's run here, 19 levels of single donors were 0.10 eV from measured ones on average, or 32% of their mean depth. It gave no value for 1 more, which may be the harder ones. The tests of the method as it's run here weren't blind: the calculation, and our rules for which values count, were refined after results on those cases had been seen, though nothing was fitted to them. With an earlier build of VASP, no larger supercell and the atoms held, a blind test missed our pass mark on 20 donors, whose depths were 0.13 eV from measured ones on average (59% of the mean depth)."}, "values": {"host_band_gap_eV": 4.54, "stable_charges": [1, 0], "further_charges_may_be_stable": true, "transition_levels": [{"charges": "+1/0", "rests_on": "a hydrogen-like model with r²SCAN's band mass", "above_valence_band_eV": 4.49, "below_conduction_band_eV": 0.05, "kind": "shallow donor"}]}}, "DD-RSH-CAM": {"method": {"name": "DD-RSH-CAM supercell at one k-point, with the atoms relaxed from where r²SCAN left them after a search in PBEsol, and corrected for its size, with r²SCAN's changes of energy in a larger supercell of 128 atoms", "program": "Our DFT code, after the semilocal runs in VASP 6.6.1, with our own scripts for the search, the relaxations and the size correction", "known_error": "As it's run here, against 31 measured levels of 4d and 5d metals on a site (21 in Si or Ge), this method was 0.17 eV off on average, or 13% of the gap (32% at worst), and mostly too high, where guessing mid-gap is 25% off. Any that it didn't find in the gap (6) count as at its edge. That passed our mark. It gave no value for 2 more. As it's run here, 20 levels of single donors were 0.15 eV from measured ones on average, or 50% of their mean depth, and mostly too deep. The tests of the method as it's run here weren't blind: the calculation, and our rules for which values count, were refined after results on those cases had been seen, though nothing was fitted to them. With an earlier build of VASP, no larger supercell and the atoms held, a blind test missed our pass mark on 17 donors, whose depths were 0.19 eV from measured ones on average (79% of the mean depth)."}, "values": {"host_band_gap_eV": 5.22, "stable_charges": [1, 0], "further_charges_may_be_stable": true, "transition_levels": [{"charges": "+1/0", "above_valence_band_eV": 5.15, "below_conduction_band_eV": 0.07}]}}}, "agreement": "The functionals r²SCAN, HSE06 and DD-RSH-CAM agree that this defect can turn positive (a donor level), and that it is stable at a charge of +1 and 0. A level counts here however deep it is, and needn't dope the crystal. Further charges may be stable in each. The one level that can be compared is (+1/0): HSE06 and DD-RSH-CAM put it 99% and 99% of the way up their gaps, and differ by under 1% of the gap. In HSE06 it is taken as shallow, with a hydrogen-like model's depth. Levels that aren't settled in r²SCAN are left out of this comparison, and may differ more. These results aren't independent: the hybrids start from r²SCAN's structures and spins, or from each other's, and try no other charge, and r²SCAN takes HSE06's band edges.", "formation_energy_from_the_elements_in_mid_gap": {"about": "The guest comes from its element at 0 K, and any atom that it replaces returns to its own, so no compound limits their chemical potentials. The Fermi level is in the middle of HSE06's gap, and each method has its own lowest charge there. The elements have r²SCAN's structures and magnetic orders in each method, but for weak moments and moves worth under 0.05 eV, and any change that r²SCAN found in a larger supercell is added in each. Unless it's noted otherwise, the r²SCAN and rev-vdW-DF2 values are VASP's, shifted by our DFT code's difference from it on single points in r²SCAN. The HSE06 value comes from the same code and supercells as its levels, with no dispersion forces. The rev-vdW-DF2 value comes from single points in VASP on r²SCAN's structures and spins, at each charge within 0.5 eV of the lowest in r²SCAN. HSE06's and rev-vdW-DF2's formation energies haven't been checked against measurements. HSE06's value rests on elemental Hf, and a hybrid is poorly suited to a metal with partly filled d bands.", "r²SCAN": {"program": "VASP, shifted towards our DFT code", "charge": 1, "energy_eV": -3.57}, "HSE06": {"program": "our DFT code", "charge": 1, "energy_eV": -3.51, "by_charge_with_fermi_level_at_valence_band_top_eV": {"+1": -5.78}}, "rev-vdW-DF2": {"program": "VASP, shifted towards our DFT code", "charge": 1, "energy_eV": -3.42}, "agreement": {"on_the_sign": "they agree", "spread_eV": 0.15, "spread_as_percent_of_the_mean_size": 4}}, "explaining_quantities": {"about": "These are for the first supercell, and the charges that came out stable, except those whose energy is only an estimate. Each functional relaxes from the last one's structure, and stops once it's predicted to gain under 8 meV more (16 in r²SCAN, after its first step), so distances may be a few hundredths of an Å off its own minimum, or still the last one's. One k-point can split bonds that should be equal, by as much as 6% for a soft centre in a narrow gap, and so a splitting of that size doesn't show a real distortion. A guest's move off its site may be false too. Orbitals are Kohn–Sham ones at the supercell's one k-point, which misses the band edges, and count from that functional's own valence-band top with no correction for the cell's charge, so they aren't transition levels. The nearest atoms needn't all be bonded.", "host_band_edges_on_r²SCAN's_structure_with_the_mean_potentials_aligned": {"r²SCAN": {"valence_band_top_eV": 0.0, "conduction_band_bottom_eV": 3.81}, "HSE06": {"valence_band_top_eV": -0.63, "conduction_band_bottom_eV": 3.9}}, "host_static_permittivity_in_r²SCAN_principal_values": [8.3, 8.3, 9.5], "r²SCAN": {"moments_and_shares": "within VASP's atomic spheres", "nearest_atoms_of_the_replaced_atom_Å": {"N": [2.08, 2.08, 2.09, 2.11]}, "by_charge": {"+1": {"nearest_atoms_Å": {"N": [2.01, 2.01, 2.02, 2.04]}, "guest_off_its_site_Å": 0.05, "largest_move_of_a_host_atom_Å": 0.12, "the_cell's_moment_μB": 0, "highest_filled_orbital": {"eV": -0.2, "percent_on_the_guest": 0}, "lowest_empty_orbital": {"eV": 4.65, "percent_on_the_guest": 10}}, "0": {"is_settled": false, "nearest_atoms_Å": {"N": [2.02, 2.02, 2.06, 2.08]}, "guest_off_its_site_Å": 0.1, "largest_move_of_a_host_atom_Å": 0.13, "percent_of_the_trapped_carrier_on_the_guest": 41}}}, "HSE06": {"moments_and_shares": "Hirshfeld's and Voronoi's, in our DFT code", "nearest_atoms_of_the_replaced_atom_Å": {"N": [2.08, 2.08, 2.08, 2.11]}, "by_charge": {"+1": {"nearest_atoms_Å": {"N": [2.02, 2.02, 2.03, 2.05]}, "guest_off_its_site_Å": 0.04, "largest_move_of_a_host_atom_Å": 0.1, "the_cell's_moment_μB": 0, "highest_filled_orbital": {"eV": -0.21, "percent_on_the_guest": 0}, "lowest_empty_orbital": {"eV": 5.42, "percent_on_the_guest": 5}}}}, "DD-RSH-CAM": {"moments_and_shares": "Hirshfeld's and Voronoi's, in our DFT code", "nearest_atoms_of_the_replaced_atom_Å": {"N": [2.08, 2.08, 2.08, 2.11]}, "by_charge": {"+1": {"nearest_atoms_Å": {"N": [2.01, 2.01, 2.02, 2.05]}, "guest_off_its_site_Å": 0.05, "largest_move_of_a_host_atom_Å": 0.11, "the_cell's_moment_μB": 0, "highest_filled_orbital": {"eV": -0.21, "percent_on_the_guest": 0}, "lowest_empty_orbital": {"eV": 6.2, "percent_on_the_guest": 3}}, "0": {"nearest_atoms_Å": {"N": [2.02, 2.03, 2.07, 2.1]}, "guest_off_its_site_Å": 0.11, "largest_move_of_a_host_atom_Å": 0.11, "the_cell's_moment_μB": 1, "moment_on_the_guest_μB": 0.28, "highest_filled_orbital": {"eV": 4.04, "percent_on_the_guest": 22}, "lowest_empty_orbital": {"eV": 6.25, "percent_on_the_guest": 3}}}}}, "structure": {"host": {"relaxed_in": "r²SCAN", "relaxed_by": "our DFT code", "cell": {"a": 10.17, "b": 6.315, "c": 7.464, "beta": 132.77}, "sites": [["In", "2a", 0, 0, 0], ["Al", "2a", 0.0872, 0, 0.6678], ["Al", "2a", 0.5008, 0, 0.0076], ["Al", "2a", 0.5767, 0, 0.6676], ["Al", "4b", 0.2497, 0.2528, 0.5039], ["Al", "4b", 0.3373, 0.2498, 0.1753], ["N", "2a", 0.2086, 0, 0.0022], ["N", "2a", 0.277, 0, 0.6695], ["N", "2a", 0.6919, 0, 0.0059], ["N", "2a", 0.7506, 0, 0.6437], ["N", "4b", 0.0273, 0.2674, 0.1858], ["N", "4b", 0.439, 0.2528, 0.5054]], "starting_structure": "an ordered model of a disordered alloy, made by putting other elements into a structure from the Materials Project or the Crystallography Open Database and relaxing it with the learned potential PET-OMat"}, "defect_in_r²SCAN": {"supercell_vectors_Å": [[-5.07, 6.315, 5.478], [5.07, 6.315, -5.478], [-5.1, 6.315, -5.481]], "the_16_nearest_atoms_from_the_guest_by_charge_Å": {"+1": [["N", -0.6, 1.65, 0.98], ["N", -0.6, -1.65, 0.98], ["N", -0.66, 0.0, -1.91], ["N", 2.04, 0.0, 0.01], ["N", -3.09, 0.0, 0.02], ["Al", -2.52, 1.59, 0.96], ["Al", -2.52, -1.59, 0.96], ["Al", 0.02, 1.58, -2.74], ["Al", 0.02, -1.58, -2.74], ["Al", 0.02, 3.18, 0.02], ["Al", -2.59, 0.0, -1.84], ["Al", 2.58, 1.59, 0.96], ["Al", 0.02, -3.18, 0.02], ["Al", 2.58, -1.59, 0.96], ["Al", 0.04, 1.6, 2.77], ["Al", 2.61, 0.0, -1.84]], "0, not settled": [["N", -0.74, -0.15, -1.87], ["N", -0.69, 1.54, 1.12], ["N", 2.06, -0.11, 0.06], ["N", -0.6, -1.71, 1.02], ["Al", 0.03, 1.49, -2.55], ["Al", 0.03, 2.96, 0.02], ["Al", 2.56, 1.5, 1.0], ["N", -3.13, -0.09, 0.08], ["Al", -2.57, 1.5, 1.03], ["Al", 2.59, -0.08, -1.79], ["Al", 0.0, -1.68, -2.68], ["Al", -2.51, -1.67, 1.0], ["Al", -2.63, -0.1, -1.79], ["Al", 0.0, 1.5, 2.85], ["Al", 2.56, -1.68, 1.02], ["Al", 0.01, -3.25, 0.08]]}}}, "notes": {"on all the methods": ["Charges from +1 to −1 were calculated, in a supercell of 64 atoms whose images lie 9.8 Å apart. There, at one mean-value k-point, away from Γ, VASP relaxed 19 defect structures with PBEsol, and then, with r²SCAN, the best at each charge that the defect held. A relaxation stops, often at its first step in the second functional, once it is predicted to gain under 4 meV more in the first or 8 meV in the second (16 after its first step), and that gain is counted. One that runs out of steps may have up to 50 meV left. The size correction (after Kumagai and Oba) uses a static permittivity of 8.3 to 9.5 by axis. Of the structures in PBEsol, 4 began from random distortions, at a charge of +1. Where PBEsol left other forms near the best there, the lowest few were relaxed in r²SCAN too. Last, one in PBEsol began from the best structure of a nearby charge. That stage found no clearly lower state that is counted.", "Only the nearest neighbours are listed, so longer bonds may be left out.", "Every value leaves out spin–orbit coupling, which in r²SCAN hardly changes the host's gap. It is strong in the 5d shell of Hf, so any level or spin that involves that shell is less sure.", "The host was relaxed with its symmetry kept. On a coarser k-mesh that both codes took, VASP's gap with the supercell's PAW files differs from our DFT code's in HSE06 by −0.011 eV (−0.2%), and in DD-RSH-CAM by −0.041 eV (−0.8%). The conduction-band bottom is set by our DFT code's gap, so depths below it from VASP's cells would change by as much against VASP's own.", "DD-RSH-CAM's share of exact exchange comes from the electronic permittivity in r²SCAN, and wasn't made self-consistent. Fitted to the screening in the random-phase approximation on r²SCAN's bands, its inverse range is 1.43 Å⁻¹.", "The search can still miss a lower structure. In 91 settled defects of a random sample, twelve further random starting structures at each charge that they held lowered the least energy at some Fermi level by over 0.1 eV in 11, in r²SCAN's first supercell. The median of those falls was 0.4 eV (17% of the gap), and the largest 1.9 eV. Counting unstable charges too, 27 of 424 states fell by over 0.1 eV. This record's values include no such further random structures.", "To scale any error here, 0.1 eV is 2.2% of this crystal's gap in HSE06. The tests and other runs of ours that the methods' notes cite mostly used earlier builds of the programs."], "on r²SCAN": ["Aligned by the mean electrostatic potential, HSE06's valence-band top lies 0.63 eV below r²SCAN's, and its conduction-band bottom 0.09 eV above r²SCAN's, whose gap is 3.81 eV with the supercell's settings. Unless it is said below, a deep level stays put while those edges move, so its depth changes by that edge's shift.", "With r²SCAN, VASP also relaxed the states that are stable or nearly so in a larger supercell, of 128 atoms whose images lie 12.0 Å apart, and corrected them likewise. That changed their energies by +0.01 eV at +1 and 0.00 eV at 0 with the electron trapped. The results include those changes, while the structures are the first cell's. Any other charge takes the change of the nearest one that was repeated without a trapped carrier. Counting from the valence-band top, the first cell alone gave (+1/0) at 4.41 eV. Not all of that is settled.", "It isn't known whether the defect can turn negative.", "At a charge of +1, it has 4 N at 2.01 to 2.04 Å, where In had 4 N at 2.08 to 2.11 Å. At a charge of 0 the defect has the localised electron. 41% of its orbital is on one Hf, with 22% in all on three N nearby. The Hf's 4 bonds to N, of 2.01 to 2.04 Å, lengthen by between 0.00 and 0.08 Å.", "By these energies the crystal can't form from N₂ at 1000 K and 1 bar (−1.03 eV for N), so, of the growths that its competing phases allow, the one that needs the least of that gas is taken, whether or not it is the best. These energies put the crystal 45 meV per atom above its competing phases of other formulas, so it is taken as level with them, which narrows the chemical potentials' range or fixes them.", "Where Hf has a partly filled d or f shell, its levels are less sure, since r²SCAN misplaces such a shell.", "These further numbers aren't settled. The distortion that traps the electron costs 1.13 eV, so that its light would peak at 3.27 eV.", "At a charge of 0 the electron is loosely trapped. In our tests such ones came out up to 1.1 eV deeper than in HSE06, so that charge's energy and levels aren't settled.", "These numbers aren't settled, and are only for information. With the Fermi level at the valence-band top, the formation energy came out at 2.66 eV at a charge of 0. A localised carrier's energy is from an orbital of the distorted cell without it, and moves with its band edge from r²SCAN to HSE06. Counted from the valence-band top, the runs put the level (+1/0) at 4.39 eV.", "With the Fermi level less than 1.73 eV above the valence-band top its energy is below zero, so it would form until it had pushed the Fermi level back.", "HSE06 often makes so wide a gap too narrow, by a few tenths of an eV or, in the widest, by over 2 eV, so levels may lie further from one edge or both than is given, and one just inside the true gap may be missed. The edges' error also passes into the formation energies of charged states, and of those with a shallow or localised carrier.", "The chemical potentials rest on energies at 0 K in r²SCAN, by our DFT code, of the elements, the host and any competing phases, each relaxed within its symmetry and searched for lower magnetic states in small cells. Those phases were picked from lists of known and predicted crystals by earlier calculations and learned potentials' estimates, so one may have been missed. Unmeasured cells that seem to be only the host with a little of the guest weren't counted."], "on HSE06": ["Our DFT code then relaxed the perfect cell and three of the defect's structures in HSE06, on the same lattice. The perfect cell's atoms moved by up to 0.01 Å, which gained 0.01 eV, and the defect's structures were given the same moves beforehand. The valence-band top and the gap of 4.54 eV are HSE06's by our DFT code for the crystal's own cell, whose atoms were relaxed likewise, but on a k-mesh and with its symmetry kept. That widened the gap by 0.01 eV.", "At each structure's end our DFT code searched for a lower electronic state, with the net spin free. The atoms were held in that search, so it can miss a state that is lower only once they have moved. For the states that count it found none more than 0.03 eV lower.", "With r²SCAN, VASP also relaxed the states that are stable or nearly so in a larger supercell, of 128 atoms whose images lie 12.0 Å apart, and corrected them likewise. That changed their energies by +0.01 eV at +1 and 0.00 eV at 0. HSE06 wasn't run in that cell, and its energies at those charges are given the same changes. Any other charge takes the change of the nearest one that was repeated without a trapped carrier. Where its own electron is spread and not trapped, that state takes the change of the one without it.", "As the Fermi level rises through the gap, the defect's charge goes from +1 to 0. (+1/0) is shallow: no deeper state of its electron was found, and a hydrogen-like model with a calculated band mass of 0.3 free-electron masses binds it by roughly 0.054 eV. No negative state was found to be stable in the gap (but no starting structure put a second electron into the first one's distortion).", "Counting from the valence-band top, the study from r²SCAN's energies, in HSE06's gap of 4.53 eV on r²SCAN's structure, has (+1/0) at 4.39 eV. That study's energy at a charge of 0 isn't plain r²SCAN's, whose self-interaction tends to spread a carrier. The trapped electron's energy is taken from its orbital, as calculated in the same structure without that carrier. Not all of that study's levels are settled.", "At a charge of +1, it has 4 N at 2.02 to 2.05 Å, where In had 4 N at 2.07 to 2.10 Å.", "The defect's own relaxation in HSE06 gained 0.00 eV at +1, 0.01 eV at 0 and 0.01 eV at −1.", "Where Hf has a partly filled d or f shell, its levels are less sure, since its starting structures and spins come from semilocal functionals, and a hybrid too can misplace such a shell.", "A shallow level's depth isn't the hybrid's own, since the model takes the mass and permittivity that the study in r²SCAN used. HSE06 often makes so wide a gap too narrow, by a few tenths of an eV or, in the widest, by over 2 eV, so levels may lie further from one edge or both than is given, and one just inside the true gap may be missed."], "on DD-RSH-CAM": ["Our DFT code then relaxed the perfect cell and three of the defect's structures in DD-RSH-CAM, on the same lattice. The perfect cell's atoms moved by up to 0.01 Å, which gained 0.01 eV, and the defect's structures were given the same moves beforehand. The valence-band top and the gap of 5.22 eV are DD-RSH-CAM's by our DFT code for the crystal's own cell, whose atoms were relaxed likewise, but on a k-mesh and with its symmetry kept. That widened the gap by 0.01 eV. DD-RSH-CAM's share of exact exchange falls from 100% at short range to 22% at long range, which is the inverse of the crystal's electronic permittivity, and is half way between at 0.3 Å.", "At each structure's end our DFT code searched for a lower electronic state, with the net spin free. The atoms were held in that search, so it can miss a state that is lower only once they have moved. For the states that count it found none more than 0.03 eV lower.", "With r²SCAN, VASP also relaxed the states that are stable or nearly so in a larger supercell, of 128 atoms whose images lie 12.0 Å apart, and corrected them likewise. That changed their energies by +0.01 eV at +1 and 0.00 eV at 0. DD-RSH-CAM wasn't run in that cell, and its energies at those charges are given the same changes. Any other charge takes the change of the nearest one that was repeated without a trapped carrier. Where its own electron is spread and not trapped, that state takes the change of the one without it.", "As the Fermi level rises through the gap, the defect's charge goes from +1 to 0. (+1/0) lies 5.15 eV above the valence-band top and 0.07 eV below the conduction-band bottom. No negative state was found to be stable in the gap (but no starting structure put a second electron into the first one's distortion).", "Counting from the valence-band top, the study from r²SCAN's energies, in HSE06's gap of 4.5 eV, has (+1/0) at 4.39 eV. That puts (+1/0) 0.14 eV below HSE06's conduction-band bottom. That study's energy at a charge of 0 isn't plain r²SCAN's, whose self-interaction tends to spread a carrier. The trapped electron's energy is taken from its orbital, as calculated in the same structure without that carrier. Not all of that study's levels are settled.", "At a charge of +1, it has 4 N at 2.01 to 2.05 Å, where In had 4 N at 2.07 to 2.11 Å. At a charge of 0, with one unpaired electron and 52% of the atoms' spin on one Hf and two Al, it has 4 N at 2.02 to 2.10 Å, where In had 4 N at 2.07 to 2.11 Å.", "The defect's own relaxation in DD-RSH-CAM gained 0.01 eV at +1, 0.01 eV at 0 and 0.01 eV at −1.", "Where Hf has a partly filled d or f shell, its levels are less sure, since its starting structures and spins come from semilocal functionals, and a hybrid too can misplace such a shell."]}, "run_times": ["HSE06 single point, with a search for lower states, in our DFT code (64 atoms): 89 s on 8 vCPUs (AMD EPYC).", "HSE06 relaxation, with a search for lower states, in our DFT code, 4 runs (64 atoms): 68 to 351 s each on 8 vCPUs (AMD EPYC, Intel Xeon).", "HSE06 band edges of the host in our DFT code (16 atoms): 20 s on 16 vCPUs (AMD EPYC).", "HSE06 relaxation of the host's own cell in our DFT code (16 atoms): 82 s on 8 vCPUs (Intel Xeon).", "HSE06 band edges of the host in our DFT code (16 atoms): 69 s on 8 vCPUs (Intel Xeon).", "DD-RSH-CAM single point, with a search for lower states, in our DFT code (64 atoms): 201 s on 8 vCPUs (AMD EPYC).", "DD-RSH-CAM relaxation, with a search for lower states, in our DFT code, 4 runs (64 atoms): 85 to 800 s each on 8 vCPUs (AMD EPYC, Intel Xeon).", "DD-RSH-CAM band edges of the host in our DFT code (16 atoms): 29 s on 16 vCPUs (AMD EPYC).", "DD-RSH-CAM relaxation of the host's own cell in our DFT code (16 atoms): 123 s on 8 vCPUs (Intel Xeon).", "DD-RSH-CAM band edges of the host in our DFT code (16 atoms): 55 s on 8 vCPUs (Intel Xeon).", "HSE06 single point of a reference in our DFT code, 2 runs (1 to 2 atoms): 24 to 78 s each on 8 vCPUs (AMD EPYC).", "r²SCAN single point, with a search for lower states, in our DFT code, 3 runs (64 atoms): 17 to 59 s each on 8 vCPUs (AMD EPYC, Intel Xeon).", "r²SCAN single point of a reference in our DFT code, 2 runs (1 to 2 atoms): 5 to 11 s each on 8 vCPUs (AMD EPYC)."]}